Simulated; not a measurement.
{"property": "migration barrier of a dopant or an impurity", "host": "SiC", "host_structure": "3C", "guest": "Ti", "defect": "interstitial Ti", "charge": 4, "unpaired_electrons": 0, "choice_of_charge": "A rough first look in r²SCAN tried the charges +4, +3, +2, +1 and 0. This one was taken as the lowest of those over part of the gap. It needn't be the stable one at a given Fermi level.", "definition": "The highest point of the lowest path that was found on which the guest can travel without end in at least one direction, counted from the defect's lowest form (a form is a relaxed local minimum), at a fixed charge and spin. As for diffusion in equilibrium, the path needn't pass through that form, though a guest that starts there has to get out of it first. The guest may take a host atom's site while that atom stays beside it (within 3.3 Å for the lowest form, unless the path has a lower one, and about 4.7 Å on the way, or 0.3 Å more in the larger cell). It leaves out the energy to form the defect, and any trapping at others.", "method": "Plane-wave PAW DFT in our DFT code, on the host's r²SCAN lattice, with the supercell fixed and all atoms free. Forms were relaxed from many starts and joined by climbing-image elastic bands, in r²SCAN at 420 eV, in 128 sites with one mean-value k-point. The search then went on from its low forms and hops in 250 sites with one mean-value k-point. In all it took 73 relaxations and 61 bands in r²SCAN. r²SCAN's barrier is from single points on the deciding structures, at 520 eV with 2×2×2 k-points. HSE06's adds to each of those the change from r²SCAN to HSE06 in the 128-site cell, where both relaxed the forms and the bands. HSE06 had no search of its own. The barrier has no spin polarisation. Single points at 420 eV, with the searches' k-points, then tested the lowest form and the highest saddle against r²SCAN's triplet and, if that lay under 2.5 eV above, against a start with opposite spins. Warnings about magnetism can come from those. A charged cell has a uniform background, and no correction, which would nearly cancel in a barrier. There is no zero-point, thermal, spin–orbit or added dispersion term.", "known_errors": "Against measured barriers of interstitials, r²SCAN missed 13 in covalent semiconductors, mostly silicon, by 0.11 eV on average (at worst 0.75 too low); 5 of H, Li and He in TiO₂, SnO₂ and In₂O₃ by 0.42 eV on average (at worst 1.15 too low); and 10 loosely measured ones, most in nitrides, by 0.43 eV on average (at worst 1.15 too low). HSE06 did about as well. None was of a halogen or in HfO₂, ZrO₂ or Al₂O₃, and a measured barrier can include trapping or be along a harder direction. The search can miss a lower form or path. A second one, with other random starts and twice the effort, moved 3 of 97 barriers by over 0.1 eV. VASP, on the same structures, came within 0.02 eV of 18 r²SCAN barriers of closed-shell defects in hosts with a gap, on average, and 0.11 at worst.", "migration_barrier_eV": {"r2SCAN": 3.5, "HSE06": 3.65}, "r2SCAN_barrier_is_for_travel": "in all three dimensions", "directions": {"about": "These are r²SCAN's as relaxed, and those by extent count from form A. Directions and planes are in the conventional cell, and stand for their equivalents, which together may span more dimensions than one path does. All but the lowest had a lighter search, and so are upper bounds.", "r2SCAN_barriers_by_extent_of_travel_eV": {"in all three dimensions": 3.46}}, "path": {"about": "Structures and energies here are r²SCAN's as relaxed, before the final single points, and energies count from form A. A letter stands for all of a form's copies by symmetry, and a hop may be taken either way. Up to five of the lowest forms are listed, with those on the path. Other atoms than those named may lie well off their sites.", "forms": {"A": {"r2SCAN_energy_eV": 0.0, "is": "Ti between the sites. Nearest to the guest are 4 C at 1.92 to 1.93 Å."}, "B": {"r2SCAN_energy_eV": 1.67, "is": "Ti on a site of Si, with a displaced Si atom 2.5 Å from it. Nearest to the guest are 4 C at 1.93 to 2.13 Å."}, "C": {"r2SCAN_energy_eV": 2.79, "is": "Ti between the sites. Nearest to the guest are 3 C at 2.02 to 2.03 Å, 4 Si at 2.19 to 2.38 Å and 3 C at 2.37 to 2.38 Å."}}, "hops": [{"hop": 1, "between": ["A", "C"], "largest_moves": "Ti by 1.6 Å", "r2SCAN_energies_along_it_eV": [0.0, 1.0, 3.46, 3.05, 2.8], "is_the_highest": true}, {"hop": 2, "between": ["C", "C"], "largest_moves": "Ti by 0.5 Å", "r2SCAN_energies_along_it_eV": [2.8, 2.83, 2.86, 2.82, 2.8]}], "a_sequence_of_hops_that_repeats": [1, 2, 1], "at_the_highest_saddle": "Nearest to the guest are 3 C at 1.93 Å and 3 Si at 2.24 Å."}, "r2SCAN_as_relaxed_by_sites_in_the_supercell_eV": {"128": 3.5, "250": 3.46, "128, for the larger cell's form and saddle": 3.5}, "structures": {"about": "The cells are the host's r²SCAN ones. The atoms are those within 4.5 Å of the guest, in Å from it, as r²SCAN relaxed them. The saddle needn't lie beside the lowest form.", "space_group": "F-43m (216)", "conventional_cell_ang": [[4.356, 0.0, 0.0], [0.0, 4.356, 0.0], [0.0, 0.0, 4.356]], "supercell_ang": [[0.0, 10.891, 10.891], [10.891, 0.0, 10.891], [10.891, 10.891, 0.0]], "lowest_form": ["Ti 0.00 0.00 0.00", "C -1.11 1.11 1.11", "C -1.11 -1.11 -1.11", "C 1.11 1.11 -1.11", "C 1.11 -1.11 1.11", "Si 2.43 0.00 0.00", "Si 0.00 0.00 -2.43", "Si 0.00 -2.43 0.00", "Si 0.00 0.00 2.43", "Si 0.00 2.43 0.00", "Si -2.43 0.00 0.00", "C -3.31 -1.11 1.11", "C 1.11 3.31 1.11", "C 1.11 1.11 3.31", "C -1.11 -1.11 3.31", "C -3.31 1.11 -1.11", "C -1.11 -3.31 1.11", "C 1.11 -1.11 -3.31", "C 1.11 -3.31 -1.11", "C -1.11 3.31 -1.11", "C -1.11 1.11 -3.31", "C 3.31 1.11 1.11", "C 3.31 -1.11 -1.11", "Si 2.20 2.20 2.20", "Si -2.19 -2.20 2.20", "Si 2.20 -2.20 -2.20", "Si -2.19 2.20 -2.20", "Si -2.23 2.23 2.23", "Si -2.23 -2.23 -2.23", "Si 2.24 -2.23 2.23", "Si 2.24 2.23 -2.23"], "highest_saddle": ["Ti 0.00 0.00 0.00", "C -0.58 1.74 0.59", "C -0.58 -0.59 -1.74", "C 1.74 -0.59 0.59", "Si -2.04 0.65 -0.65", "Si 0.67 -2.04 -0.64", "Si 0.67 0.64 2.04", "C 1.59 1.58 -1.58", "C -2.73 -0.54 0.54", "C -0.53 -0.54 2.74", "C -0.53 -2.74 0.54", "Si -1.64 -1.65 1.65", "Si 0.56 2.80 -0.55", "Si 0.56 0.55 -2.80", "Si 2.80 0.55 -0.55", "Si -1.69 2.80 1.69", "Si -1.69 -1.69 -2.80", "Si 2.81 -1.70 1.70", "C -2.85 1.74 -1.74", "C 1.74 -2.85 -1.73", "C 1.74 1.73 2.85", "C -0.56 3.82 -1.64", "C -0.56 1.63 -3.82", "C 1.64 3.82 0.56", "C 1.64 -0.56 -3.82", "C -2.72 1.64 2.73", "C -2.72 -2.73 -1.64", "C 3.82 1.63 0.56", "C 3.82 -0.56 -1.63", "C 1.65 -2.74 2.74", "Si -3.84 0.58 1.67", "Si -3.84 -1.67 -0.58", "Si -1.66 0.58 3.85", "Si -1.66 -3.85 -0.58", "Si -1.63 2.77 -2.77", "Si 0.59 -1.67 3.85", "Si 0.59 -3.85 1.67", "Si 2.77 2.76 1.64", "Si 2.77 -1.64 -2.76"]}, "warnings_in_any_run_including_those_set_aside": {"cutoff_below_recommended": "The cutoff of 420 eV is below the recommended 500 eV.", "lost_moment": "An atom or the cell lost its initial magnetic moment.", "changed_orbitals": "An atom's p, d or f electrons moved to other orbitals or atoms between two SCF runs.", "neb_end_point": "The last end point has a residual force of 0.14 eV/Å, so the barrier from this end point is underestimated.", "neb_electronic_states": "The barrier may be based on energies from two different electronic states."}, "run_times": ["a first look at one charge, with several r²SCAN relaxations side by side, in our DFT code (129 atoms): 243 s on 16 vCPUs (AMD EPYC).", "a stretch of the search, which is many r²SCAN relaxations and elastic bands, in our DFT code, 2 runs (129 to 251 atoms): 2,577 to 6,033 s each on 16 vCPUs (AMD EPYC).", "r²SCAN single point, in our DFT code, 2 runs (129 atoms): 22 to 25 s each on 16 vCPUs (AMD EPYC).", "r²SCAN single point, at the higher cutoff and on the finer mesh, in our DFT code, 3 runs (251 atoms): 89 to 125 s each on 16 vCPUs (AMD EPYC, Intel Xeon).", "relaxations in r²SCAN and then in HSE06, in our DFT code (129 atoms): 100 s on 16 vCPUs (AMD EPYC).", "elastic bands in r²SCAN and then in HSE06, with their ends' relaxations, in our DFT code, 2 runs (129 atoms): 387 to 502 s each on 16 vCPUs (AMD EPYC).", "HSE06 single point, in our DFT code (129 atoms): 52 s on 16 vCPUs (AMD EPYC).", "r²SCAN single points that test a closed shell against spin-polarised states, in our DFT code (251 atoms): 437 s on 16 vCPUs (AMD EPYC).", "r²SCAN and HSE06 single points that test a closed shell against spin-polarised states, in our DFT code, 2 runs (129 atoms): 324 to 376 s each on 16 vCPUs (AMD EPYC)."]}